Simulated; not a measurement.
{"material": "amorphous SiO₂/largely crystalline HfO₂ with an oxide layer of 50% Ba and 50% Th", "family": "dipole layers between amorphous silica and largely crystalline hafnia", "design": {"dopant": "Ba", "codopant": "Th", "share": 50}, "added_cations_1e14_per_cm2": {"Ba": 3.63, "Th": 3.63}, "method": "Learned potentials made this structure. NEP89 quenched the two films, and PET-MAD relaxed them, and then, with every mass set to 25 u, melted the middle of the stack at 5000 K, held it at 3200 K for 4.5 ps, cooled it to 1400 K in 9 ps and then to 100 K, and relaxed it. r²SCAN at 500 eV (PAW, Γ point, dipole correction) then relaxed it for up to 12 steps, towards 0.12 eV/Å. Atoms tagged 0 stayed where the potentials put them, and those tagged 2 moved as one body. The undoped stacks' and crystalline oxides' values were calculated beforehand in the DFT code, with the same PAW files. A threshold shift is the vacuum step of a blank, which is the same stack with a layer of HfO₂, less this stack's.", "check_against_measurements": "This method missed its check: for six elements, differences between mean shifts were 0.32 V off, where 0.25 was allowed and predicting no change gives 0.44. That supports a large change's direction, and not its size. The other quantities are unchecked. No measured shift was compared for Ba. No measured shift was compared for Th.", "limits": "There is no silicon channel, gate metal or fixed charge, and the layer was put at the interface by hand. The potentials have no explicit long-range electrostatics. PET-MAD's energies favour large dipoles more than r²SCAN's do, so it probably exaggerates differences between layers. The slab's free faces can set its gap. The melt's height is fixed by an assumed volume for each oxide, which the added thickness mostly repeats.", "note": "This is one small glass. Its step scatters from glass to glass by 0.6 to 1.2 V, depending on the layer, so only the mean of many is a prediction. A state's shares are as the DFT code divides it among the atoms, and another division would give other shares.", "zero_of_the_shifts": "The blank only adds HfO₂ to HfO₂, which should shift nothing, yet its vacuum step lies 0.26 ± 0.05 V from that of the stack with no layer, for an unknown cause. So the zero of these shifts is unsure by about that much, and those from the blank were mostly more negative than the measured ones.", "threshold_shift_of_all_cells_V": {"mean": -1.018, "standard_error": 0.074, "cells": 128, "mean_from_the_stack_with_no_layer": -0.753}, "r2SCAN": {"vacuum_step_hafnia_less_silica_eV": -0.277, "slab_gap_eV": 4.232, "highest_filled_state_shares": {"O": 0.91, "Si": 0.0, "Hf": 0.03, "Th": 0.05, "Ba": 0.0}, "lowest_empty_state_shares": {"O": 0.62, "Si": 0.11, "Hf": 0.02, "Th": 0.17, "Ba": 0.08}, "threshold_shift_V": -1.619, "largest_force_left_eV_per_angstrom": 0.1, "dopants": {"Ba": {"effective_coordination_number": 5.76, "oxygen_bond_angstrom": 2.752, "share_of_its_oxygens_on_Si": 0.65, "share_of_its_oxygens_on_Hf": 0.3}, "Th": {"effective_coordination_number": 5.77, "oxygen_bond_angstrom": 2.338, "share_of_its_oxygens_on_Si": 0.47, "share_of_its_oxygens_on_Hf": 0.42}}, "Si_O_Si_bridges": 42, "oxygens_on_one_Si": 12, "O_O_bonds": 0}, "structure_from_the_learned_potentials": {"cell_angstrom": [10.5, 10.5, 30.0], "elements": "O O O O Si Si O Si Si Si Si O O Si O O O O Si O O O Si O O O Si Si O Si Si Si Si O O O O Si O O O Si O Si O O O O Si O O O O O O Si Si O Si O O O O O Si O O O O Si O O Hf O O O O O O O O O O O O O O Hf O Hf O Hf O O Hf O O O O O Hf Hf O Hf O O O O O Hf O Hf Hf Hf O Hf O Hf O Hf O O O O O O Hf Hf Hf O Hf O O O Hf Hf Hf O O O O Hf Hf O O O O Th O O Th O Th O O Ba O Ba Th Ba O O O Ba", "tags": "11100110101111110100100100100100010101110111101110000011010011101010010111211112112221122211221212112121222222211222121212121112221211212112111211111111111111111111", "positions_angstrom": [[1.537, 3.294, 10.786], [1.802, 9.328, 17.237], [1.053, 6.068, 10.764], [1.158, 9.436, 7.366], [10.282, 9.322, 8.173], [5.822, 7.694, 12.853], [1.457, 2.631, 13.298], [3.871, 9.848, 6.681], [9.764, 4.834, 14.719], [7.702, 5.45, 6.632], [4.046, 0.123, 9.54], [1.545, 8.577, 14.819], [3.334, 7.315, 10.198], [8.458, 6.669, 14.017], [1.538, 8.548, 11.64], [9.11, 3.34, 14.894], [6.388, 6.367, 6.433], [9.694, 2.463, 11.792], [8.786, 3.986, 9.025], [4.925, 8.612, 6.511], [10.23, 4.463, 9.374], [4.45, 1.598, 9.002], [5.206, 7.167, 7.194], [7.499, 0.918, 11.37], [5.641, 7.363, 8.759], [8.546, 9.056, 5.593], [1.562, 9.918, 15.754], [4.771, 2.083, 7.489], [7.656, 3.997, 5.898], [1.192, 4.683, 9.958], [1.164, 9.407, 5.755], [3.706, 4.853, 8.089], [9.131, 0.048, 5.996], [4.669, 5.102, 9.459], [3.899, 6.18, 7.153], [6.278, 3.584, 14.894], [9.299, 10.493, 7.625], [7.586, 2.804, 14.425], [5.15, 1.174, 12.611], [2.627, 0.556, 15.336], [9.624, 7.906, 7.712], [1.345, 9.928, 10.819], [6.441, 9.211, 12.513], [8.114, 2.444, 11.499], [5.321, 10.106, 10.381], [0.422, 7.996, 5.347], [2.741, 0.117, 10.457], [5.536, 6.859, 11.428], [4.824, 6.688, 9.99], [3.931, 3.467, 7.257], [6.352, 2.299, 7.357], [4.395, 0.877, 6.446], [0.125, 0.099, 5.289], [2.744, 9.601, 5.496], [6.97, 6.684, 13.429], [0.814, 2.3, 11.899], [9.46, 7.758, 6.076], [9.018, 8.116, 14.238], [7.792, 2.586, 6.703], [8.871, 6.288, 5.856], [8.723, 5.881, 15.488], [7.868, 3.436, 10.251], [9.403, 5.528, 13.253], [8.246, 1.367, 5.714], [6.014, 0.155, 11.778], [8.867, 2.793, 7.914], [7.718, 1.248, 14.817], [2.251, 5.004, 8.788], [7.91, 5.144, 8.238], [2.188, 7.066, 11.352], [3.472, 9.816, 8.269], [0.186, 9.577, 9.721], [1.825, 2.75, 19.187], [3.074, 6.048, 20.938], [1.407, 9.576, 24.708], [3.164, 7.966, 19.124], [0.731, 4.767, 19.509], [8.33, 9.55, 20.963], [8.334, 2.603, 21.084], [6.65, 6.077, 24.711], [0.309, 2.433, 20.473], [7.718, 9.921, 17.252], [1.722, 7.825, 22.891], [9.465, 9.58, 24.658], [9.461, 6.084, 24.666], [0.034, 0.195, 18.718], [2.771, 0.888, 19.144], [5.502, 0.828, 24.28], [4.252, 4.335, 22.698], [8.094, 6.081, 23.189], [3.912, 2.599, 16.728], [4.543, 7.924, 20.581], [4.252, 0.828, 22.693], [6.977, 4.33, 22.895], [7.005, 6.15, 19.158], [6.976, 0.829, 22.895], [5.655, 6.107, 20.73], [4.208, 6.088, 24.656], [5.87, 7.97, 18.998], [3.04, 2.663, 21.03], [5.506, 4.329, 24.283], [4.36, 0.826, 20.536], [6.976, 7.829, 22.898], [4.441, 4.328, 20.611], [1.725, 0.828, 22.891], [9.504, 0.829, 22.705], [9.464, 2.579, 24.66], [6.651, 9.579, 24.711], [1.722, 4.331, 22.885], [2.84, 9.577, 23.175], [4.209, 9.58, 24.648], [9.726, 0.723, 20.573], [1.761, 9.546, 19.279], [0.259, 0.827, 24.286], [9.503, 4.331, 22.706], [5.501, 7.828, 24.284], [2.742, 6.299, 12.627], [0.26, 4.328, 24.287], [5.538, 2.548, 20.821], [0.257, 7.826, 24.289], [0.413, 9.557, 20.905], [1.406, 6.074, 24.709], [3.09, 9.612, 21.032], [1.406, 2.581, 24.702], [6.551, 6.036, 17.26], [3.202, 4.258, 18.954], [6.968, 2.62, 19.37], [2.842, 6.079, 23.178], [8.092, 9.579, 23.187], [4.209, 2.58, 24.647], [9.614, 4.226, 20.582], [6.65, 2.579, 24.707], [2.878, 6.094, 17.068], [5.676, 0.768, 18.903], [8.094, 2.579, 23.186], [9.655, 7.926, 20.6], [2.841, 2.58, 23.173], [5.758, 4.296, 19.01], [8.271, 4.339, 19.14], [9.504, 7.826, 22.705], [8.702, 6.094, 21.027], [2.194, 6.156, 18.989], [7.011, 9.627, 19.237], [4.251, 7.827, 22.695], [5.612, 9.667, 20.842], [0.03, 0.078, 15.661], [3.619, 4.536, 14.817], [2.08, 2.814, 15.513], [4.663, 7.751, 13.942], [7.429, 3.1, 12.796], [2.749, 6.682, 14.867], [7.132, 2.537, 17.322], [9.065, 1.248, 17.05], [0.616, 7.539, 19.226], [8.365, 7.807, 19.058], [4.707, 3.757, 12.597], [0.827, 2.621, 17.406], [5.303, 0.499, 16.144], [5.184, 4.423, 16.741], [9.284, 10.25, 13.309], [0.788, 4.947, 15.163], [0.776, 0.643, 11.73], [8.235, 0.987, 19.227], [9.646, 8.018, 16.842]]}, "structure_after_r2SCAN": {"cell_angstrom": [10.5, 10.5, 30.0], "elements": "O O O O Si Si O Si Si Si Si O O Si O O O O Si O O O Si O O O Si Si O Si Si Si Si O O O O Si O O O Si O Si O O O O Si O O O O O O Si Si O Si O O O O O Si O O O O Si O O Hf O O O O O O O O O O O O O O Hf O Hf O Hf O O Hf O O O O O Hf Hf O Hf O O O O O Hf O Hf Hf Hf O Hf O Hf O Hf O O O O O O Hf Hf Hf O Hf O O O Hf Hf Hf O O O O Hf Hf O O O O Th O O Th O Th O O Ba O Ba Th Ba O O O Ba", "tags": "11100110101111110100100100100100010101110111101110000011010011101010010111211112112221122211221212112121222222211222121212121112221211212112111211111111111111111111", "positions_angstrom": [[1.53, 3.317, 10.792], [1.688, 9.646, 17.381], [1.028, 6.084, 10.737], [1.158, 9.436, 7.366], [10.282, 9.322, 8.173], [5.739, 7.772, 12.882], [1.596, 2.663, 13.318], [3.871, 9.848, 6.681], [9.714, 4.966, 14.687], [7.702, 5.45, 6.632], [4.079, 0.111, 9.543], [1.424, 8.854, 14.913], [3.33, 7.307, 10.216], [8.322, 6.807, 14.18], [1.518, 8.542, 11.661], [9.098, 3.457, 14.831], [6.388, 6.367, 6.433], [9.74, 2.506, 11.893], [8.786, 3.986, 9.025], [4.925, 8.612, 6.511], [10.24, 4.469, 9.32], [4.45, 1.598, 9.002], [5.206, 7.167, 7.194], [7.598, 0.885, 11.372], [5.641, 7.363, 8.759], [8.546, 9.056, 5.593], [1.516, 10.174, 15.873], [4.771, 2.083, 7.489], [7.656, 3.997, 5.898], [1.182, 4.691, 9.953], [1.164, 9.407, 5.755], [3.706, 4.853, 8.089], [9.131, 0.048, 5.996], [4.674, 5.115, 9.452], [3.899, 6.18, 7.153], [6.284, 3.671, 14.838], [9.299, 10.493, 7.625], [7.592, 2.862, 14.399], [5.18, 1.262, 12.426], [2.647, 0.757, 15.465], [9.624, 7.906, 7.712], [1.365, 9.931, 10.836], [6.423, 9.246, 12.502], [8.169, 2.425, 11.518], [5.403, 10.097, 10.307], [0.422, 7.996, 5.347], [2.794, 0.058, 10.488], [5.54, 6.886, 11.451], [4.829, 6.698, 10.01], [3.931, 3.467, 7.257], [6.352, 2.299, 7.357], [4.395, 0.877, 6.446], [0.125, 0.099, 5.289], [2.744, 9.601, 5.496], [6.825, 6.776, 13.603], [0.869, 2.33, 11.954], [9.46, 7.758, 6.076], [8.817, 8.266, 14.474], [7.792, 2.586, 6.703], [8.871, 6.288, 5.856], [8.695, 5.936, 15.582], [7.923, 3.405, 10.259], [9.284, 5.762, 13.297], [8.246, 1.367, 5.714], [6.069, 0.174, 11.718], [8.867, 2.793, 7.914], [7.718, 1.353, 14.918], [2.251, 5.004, 8.788], [7.91, 5.144, 8.238], [2.168, 7.059, 11.36], [3.472, 9.816, 8.269], [0.218, 9.589, 9.711], [1.736, 3.164, 19.332], [2.988, 6.436, 21.095], [1.327, 9.969, 24.852], [3.08, 8.31, 19.23], [0.622, 5.127, 19.665], [8.243, 9.934, 21.111], [8.23, 2.996, 21.225], [6.57, 6.471, 24.854], [0.197, 2.808, 20.576], [7.687, 10.241, 17.425], [1.642, 8.219, 23.035], [9.385, 9.974, 24.802], [9.381, 6.478, 24.809], [-0.069, 0.524, 18.848], [2.669, 1.266, 19.306], [5.422, 1.221, 24.423], [4.172, 4.728, 22.842], [8.014, 6.474, 23.332], [3.96, 2.835, 16.812], [4.433, 8.283, 20.716], [4.172, 1.221, 22.837], [6.897, 4.723, 23.039], [6.895, 6.518, 19.26], [6.896, 1.222, 23.038], [5.56, 6.479, 20.84], [4.128, 6.481, 24.8], [5.77, 8.353, 19.125], [2.938, 3.082, 21.144], [5.426, 4.723, 24.426], [4.276, 1.2, 20.677], [6.896, 8.223, 23.041], [4.324, 4.736, 20.722], [1.645, 1.221, 23.034], [9.424, 1.223, 22.848], [9.384, 2.972, 24.803], [6.571, 9.973, 24.854], [1.642, 4.725, 23.029], [2.76, 9.97, 23.318], [4.129, 9.974, 24.792], [9.647, 1.1, 20.724], [1.677, 9.908, 19.423], [0.179, 1.221, 24.429], [9.423, 4.725, 22.849], [5.421, 8.222, 24.427], [2.688, 6.278, 12.639], [0.18, 4.722, 24.43], [5.439, 2.934, 20.962], [0.177, 8.22, 24.433], [0.33, 9.952, 21.058], [1.326, 6.468, 24.853], [3.007, 9.976, 21.16], [1.326, 2.975, 24.846], [6.504, 6.389, 17.355], [3.094, 4.694, 19.024], [6.879, 2.981, 19.539], [2.762, 6.472, 23.321], [8.012, 9.973, 23.331], [4.129, 2.973, 24.791], [9.505, 4.612, 20.731], [6.57, 2.972, 24.85], [2.118, 6.591, 17.085], [5.608, 1.136, 19.062], [8.014, 2.972, 23.329], [9.55, 8.31, 20.76], [2.761, 2.974, 23.316], [5.663, 4.645, 19.115], [8.181, 4.717, 19.27], [9.424, 8.22, 22.848], [8.609, 6.476, 21.18], [2.026, 6.54, 19.07], [6.939, 9.978, 19.411], [4.171, 8.221, 22.839], [5.526, 10.037, 20.988], [0.024, 0.422, 15.756], [3.631, 4.825, 15.043], [2.109, 3.024, 15.642], [4.503, 7.906, 13.875], [7.426, 3.089, 12.774], [2.583, 6.859, 14.874], [7.048, 2.896, 17.436], [9.042, 1.507, 17.199], [0.507, 7.922, 19.419], [8.273, 8.161, 19.205], [4.633, 3.803, 12.692], [0.827, 2.93, 17.505], [5.275, 0.654, 16.374], [5.422, 4.537, 16.776], [9.373, 10.322, 13.461], [0.762, 5.046, 15.025], [0.81, 0.676, 11.719], [8.16, 1.37, 19.366], [9.645, 8.17, 17.005]]}, "run_times": ["melt and quench of 2 cells with the learned potential PET-MAD, 64 runs (164 atoms): 2,105 to 6,146 s each on 4 vCPUs (AMD EPYC, Intel Xeon).", "r²SCAN relaxation, 128 runs (164 atoms): 163 to 2,644 s each on 16 vCPUs (AMD EPYC, Intel Xeon).", "HSE06 single point, 4 runs (164 atoms): 470 to 730 s each on 16 vCPUs (AMD EPYC, Intel Xeon)."]}